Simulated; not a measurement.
{"formula": "Y5Rh2Zn", "space_group": "I4/mcm", "property": "orbital make-up of the electronic states", "method": {"name": "r²SCAN, with Löwdin's projections of the states", "program": "our DFT code", "known_error": "In our tests on 61 crystals, our DFT code and VASP agreed within 0.05 eV on a centre and 1 point on a share nine times in ten, but another choice of orbitals often changes a share by 10 to 60% of itself, and typically moves a centre by 0.1 eV, or by 0.3 for an early metal's d and 0.7 for a metal's p."}, "notes": ["Our DFT code projects the states on free atoms' orbitals, made orthogonal by Löwdin's method, and our own script averages over energy, so counts and shares are approximate.", "A shell's centre is the mean energy of the middle 80% of its filled states, over all its element's atoms, and its marks are the means around their 10% and 90% points. Its count includes its share of the bonds, so a formally empty shell has one too.", "In our tests against measurement (in arXiv:1505.05245 and arXiv:2007.11150), r²SCAN put the d states of Zn and Cd 1.6 to 3.2 eV too high.", "Energies are from the Fermi level, and states are counted down to −12 eV, or −17 for Y 4d and Zn 3d. A shell may have gaps between its marks, so its centre is a mean and needn't be a level. Weight in a distant band can pull a mark far out, and the centre too.", "Densities of states are of both spins, and are converged to about 5%, except beside narrow peaks and in dips. Those at the Fermi level are averaged over about 0.1 eV, so beside a steep edge they take in its tail.", "The rest of the states lies in shells that aren't named, such as most elements' outer s, or in no orbital, as between the atoms. Most metals' empty p shells aren't projected on, so their neighbours' counts and shares take in part of that weight.", "The d shell of Y is wide enough to take in part of the neighbours' states, so its weight in the filled states and at the Fermi level can be too high."], "caution": "The crystal's structure or ground state is in some doubt; see the notes after the results.", "values": {"filled_shells": {"Y 4d": {"electrons_per_atom": 2.0, "centre_eV": -1.84, "lower_mark_eV": -3.6, "upper_mark_eV": -0.3}, "Rh 4d": {"electrons_per_atom": 8.4, "centre_eV": -2.67, "lower_mark_eV": -3.4, "upper_mark_eV": -1.7}, "Zn 3d": {"electrons_per_atom": 9.9, "centre_eV": -7.06, "lower_mark_eV": -7.1, "upper_mark_eV": -7.0}}, "states_at_the_fermi_level_per_eV_per_atom": 0.69, "mean_states_per_eV_per_atom_in_ranges_from_the_fermi_level": {"−1.5 to 0 eV": 0.62, "−0.3 to 0 eV": 0.67, "0 to 0.3 eV": 0.88, "0 to 1.5 eV": 1.1}, "shares_at_the_fermi_level_percent": {"Y 4d": 71, "Rh 4d": 9, "the rest": 19}, "states_at_the_fermi_level_per_eV_per_atom_of_its_element": {"Y 4d": 0.78, "Rh 4d": 0.26, "Zn 3d": 0.01}}, "structure": {"cell": {"a": 7.669, "c": 13.351}, "sites": [["Y", "4c", 0, 0, 0], ["Y", "16l", 0.1615, 0.6615, 0.139], ["Rh", "8h", 0.3614, 0.8614, 0], ["Zn", "4a", 0, 0, 0.25]], "relaxed_in": "r²SCAN", "starting_structure": "a calculated one from the Alexandria database"}, "ground_state": {"method": "r²SCAN", "program": "our DFT code", "energy_above_hull_meV_per_atom": 24, "magnetic_order": "ferromagnetic", "kind_of_order_is_decided_in_this_method": false}, "notes_on_the_results": {"notes": ["Within 1.5 eV of the Fermi level the density of states, per eV and atom and averaged over about 0.1 eV, is highest (1.48) at +1.10 eV. Within 1.5 eV of the Fermi level it is lowest (0.45) at −1.35 eV.", "The remaining notes are on the crystal's structure and ground state.", "The magnetic order is undecided, since a rougher run with opposed spins, which are slight within the atomic spheres, ended near or below parallel spins and wasn't followed up. DFT often gives a metal weak moments that the real one lacks, so this one's may not be real."]}, "run_times": {"this_property": ["Our DFT code, r²SCAN single point with density of states (16 atoms, 6×6×6 k-mesh, 10×10×10 k-mesh for the density of states, spin-polarised): 2.5 min on 16 vCPUs (Intel Xeon)."]}}